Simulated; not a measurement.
{"formula": "Rb6OSe2", "space_group": "P-3m1", "property": "spin–orbit splittings at the band edges", "method": {"name": "r²SCAN with spin–orbit coupling", "program": "dft", "known_error": "In our tests on 11 semiconductors with no atom heavier than tellurium, r²SCAN's split-off energies were typically 5% under the measured ones (in Carrier and Wei, arXiv:cond-mat/0403409), while its gaps are usually too narrow, and its spin splittings have had only one test against measurement (Sakano et al., arXiv:1205.3005)."}, "notes": ["The bands, and so the gap, were made self-consistent with spin–orbit coupling, with no atom moved.", "The crystal has an inversion, which with time reversal keeps every level twofold, so no band's spins are split.", "The remaining notes are on the crystal's structure and ground state.", "The gap in r²SCAN+rVV10 is typically 20 to 30% too narrow, by our tests."], "values": {"r²SCAN_gap_without_the_coupling_eV": 2.04, "r²SCAN_gap_with_the_coupling_eV": 2.02, "valence_top_at": "Γ", "conduction_bottom_at": "Γ", "valence_spin_splitting_meV": 0, "valence_spin_splitting_coefficient_α_eV_Å": 0, "conduction_spin_splitting_meV": 0, "conduction_spin_splitting_coefficient_α_eV_Å": 0}, "structure": {"cell": {"a": 7.579, "c": 5.785}, "sites": [["Rb", "6i", 0.1761, 0.8239, 0.2348], ["O", "1a", 0, 0, 0], ["Se", "2d", "1/3", "2/3", 0.747]], "relaxed_in": "r²SCAN+rVV10", "starting_structure": "a guess, made by putting other elements into another crystal's structure, and relaxing or resizing it with learned potentials"}, "ground_state": {"method": "r²SCAN+rVV10", "program": "dft", "energy_above_hull_meV_per_atom": 0, "magnetic_order": "none"}, "notes_on_the_results": {"notes": ["Without the coupling, the valence edge at L has three levels within 232 meV. With it, the second pair of levels there lies 89 meV lower than the first, and the third 234 meV lower. The closest fit to one threefold level has a split-off energy of 24 meV. That doesn't count as a value, since unrelated levels can fit so small an energy by chance.", "Without the coupling, the conduction edge isn't a threefold level that lies clear of the other bands, so it gets no split-off energy."]}, "run_times": {"this_property": ["r²SCAN single point, 2 runs (9 atoms): 8 s (36 k-points) and 14 s (175 k-points) on 4 vCPUs (Intel Xeon).", "r²SCAN single point with band energies, 3 runs (9 atoms, 36 k-points): from 7 s (bands at 12 k-points) to 18 s (bands at 54 k-points) on 4 vCPUs (Intel Xeon), summing to 39 s.", "r²SCAN+SOC single point with band energies (9 atoms, 36 k-points, with a search for the band edges over many further k-points): 9 s on 16 vCPUs (Intel Xeon).", "Together these used 6.5 vCPU-minutes."]}}